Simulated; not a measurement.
{"formula": "C14H14Cu2I2N4", "space_group": "C2/c", "property": "refractive index and optical absorption", "method": {"name": "r²SCAN+rVV10 by independent particles, moved to HSE06's gap, without excitons, local fields, phonons or spin–orbit coupling", "program": "dft", "known_error": "In our tests on 54 crystals with direct gaps over 1.2 eV, it missed the refractive index measured below the gap by 3% on average, while Abbe numbers were about a quarter too high, and absorption near the edge was often only half the measured."}, "notes": ["Local fields would lower the index and the absorption most for light polarised perpendicular to its chains. If p, d or f levels of I form a band edge, spin–orbit coupling mixes them, which can brighten a weak or forbidden transition, though not one that parity forbids.", "The onsets share the error of HSE06's gap. In our tests on 80 compounds of Cu or Ag, HSE06 missed the measured gap by 0.35 eV on average, and was usually too narrow.", "Coordinates of k are in the reciprocal axes of the conventional cell.", "The remaining notes are on the crystal's structure and ground state.", "r²SCAN binds monovalent Cu in halides too weakly against divalent Cu and the metal, by 0.3 to 0.5 eV for each Cu atom in our tests against measurement. So it makes the real CuCl, CuBr and CuI unstable, and halides with less Cu too stable.", "r²SCAN+rVV10 puts Cu's and Ag's filled d levels too high, so such a compound's gap is typically 0.6 to 1.1 eV too narrow, and can close."], "caution": "Some of these results are doubtful; see the notes after them.", "structure": {"cell": {"a": 9.278, "b": 13.716, "c": 13.859, "beta": 105.63}, "sites": [["Cu", "4e", 0, 0.0122, 0.25], ["Cu", "4e", 0, 0.201, 0.25], ["C", "8f", 0.0027, 0.2371, 0.9945], ["C", "8f", 0.0049, 0.319, 0.4404], ["C", "8f", 0.0507, 0.3992, 0.303], ["C", "8f", 0.071, 0.0785, 0.5725], ["C", "8f", 0.077, 0.151, 0.5044], ["C", "8f", 0.0859, 0.2451, 0.9246], ["C", "8f", 0.0923, 0.1668, 0.8633], ["N", "8f", 0.0138, 0.0842, 0.8629], ["N", "8f", 0.0301, 0.3099, 0.3544], ["H", "8f", -0.0109, 0.3916, 0.4692], ["H", "8f", 0.0299, 0.4648, 0.3425], ["H", "8f", 0.1363, 0.0123, 0.577], ["H", "8f", 0.1451, 0.1417, 0.4526], ["H", "8f", 0.1465, 0.3112, 0.9179], ["H", "8f", 0.1672, 0.4008, 0.2996], ["H", "8f", 0.1596, 0.1707, 0.8104], ["I", "8f", 0.2501, 0.1095, 0.2687]], "relaxed_in": "r²SCAN+rVV10", "starting_structure": "a measured one from the Crystallography Open Database"}, "values": {"refractive_index_at_long_wavelengths": 1.98, "electronic_permittivity": 3.92, "refractive_index_at_589_nm": 2.45, "refractive_index_at_589_nm_by_polarisation": {"nearly perpendicular to the bc plane": 1.95, "along b": 2.52, "at 8° from c": 2.8}, "birefringence_at_long_wavelengths": 0.37, "birefringence_at_589_nm": 0.849, "abbe_number": null, "onset_of_direct_absorption_at_1_per_μm_eV": 2.11, "onset_above_band_gap_eV": 0.02, "onset_of_direct_absorption_at_10_per_μm_eV": 2.19, "direct_absorption_at_589_nm_per_μm": 0, "efficiency_of_an_ideal_solar_cell_0.5_μm_thick_by_direct_absorption_percent": 20.0}, "ground_state": {"method": "r²SCAN+rVV10", "program": "dft", "energy_above_hull_meV_per_atom": 231, "magnetic_order": "none"}, "notes_on_the_results": {"notes": ["Every transition is moved up by 1.04 eV, which makes the least direct gap 2.11 eV, as in HSE06. That is also its band gap, to within 0.02 eV.", "The transition across r²SCAN+rVV10's least direct gap, at a point near k = (0.47, 0, −0.47), is weak: its Kane energy 2|p|²/m is 0.03 eV, as a mean over polarisations. That is summed over the 2 transitions within about 0.03 eV of the lowest. No transition at that point up to 3.0 eV higher has a mean Kane energy of 1 eV. But absorption is strong just above that gap, so the transition across the least direct gap doesn't describe the edge.", "The polarisations' onsets lie close together: their spread, from where one reaches 1 per μm to where all do, is 0.05 eV.", "Up to 9 eV, the mean ε₂, smoothed by 0.1 eV, has peaks of 1.5 at 2.3 eV, 2.8 at 2.9 eV, 3.7 at 5.4 eV and 3.1 at 8.4 eV.", "The mean index doesn't rise from 656 nm to 486, where it is 2.17 and 2.15, so it has no Abbe number.", "Sunlight (AM1.5G) offers 12.5 mA/cm² above the band gap of 2.10 eV, of which a film 500 nm thick on a mirror, with no reflection at its front, absorbs 12.1. With only the radiative loss of a perfect absorber with that gap, a film's efficiency would be 20.0%.", "Spin–orbit coupling, which is left out, narrows the least direct gap by 0.06 eV, and may move the onsets by as much. The absorption at 589 nm could then be much stronger.", "The remaining notes are on the crystal's structure and ground state.", "Its volume ends 5% smaller than in the measured structure from which it began. The calculation leaves out thermal and zero-point expansion."]}, "run_times": {"this_property": ["HSE06 single point with band energies (72 atoms, 12 k-points, bands at 7 k-points): 64 s on 32 vCPUs (Intel Xeon).", "r²SCAN+rVV10 single point with independent-particle optics (72 atoms, 24 k-points, 12-point k-mesh for the optics, 354 bands, k·p interpolation between the k-points): 90 s on 16 vCPUs (Intel Xeon).", "r²SCAN+rVV10 single point with independent-particle optics (72 atoms, 24 k-points, 1 k-point for the optics, 88 empty bands): 62 s on 16 vCPUs (Intel Xeon).", "Together these used 75 vCPU-minutes."]}}